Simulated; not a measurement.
{"formula": "Sb2Te3", "space_group": "R-3m", "property": "point defect", "of": {"defect": "Sn on Sb's site"}, "method": {"name": "r²SCAN+rVV10 supercell at one k-point, searched from several starting structures in PBEsol, corrected for its size, and set against HSE06's band edges, with the energies of the states that are stable or nearly so from a larger supercell of 95 atoms", "program": "VASP 6.6.1, with our DFT code for the band edges and the permittivity, and pydefect 0.10.1 for the correction", "known_error": "Twenty donors' levels were 0.15 eV from measured ones on average, but the seven deeper than 0.1 eV were 0.4 off and the worst 1.4; formation energies were 0.5 eV off for Schottky and Frenkel pairs, nearly all in halides, and a like calculation of neutral oxygen vacancies was 0.8 eV off; those tests had no larger supercell."}, "notes": ["Only the nearest neighbours are listed, so longer bonds may be left out.", "The remaining notes are on the crystal's structure and ground state.", "The ground state's two gaps alone don't show whether spin–orbit coupling has inverted the bands.", "Without spin–orbit coupling, a narrow gap in r²SCAN+rVV10 of a compound of Sb, Te, Hg or Tl can be too wide as well as too narrow.", "With spin–orbit coupling a gap in r²SCAN+rVV10 is usually too narrow, unless the bands are inverted, so it needn't be nearer the real one than the gap without."], "caution": "The crystal's structure or ground state is in some doubt; see the notes after the results.", "values": {"host_band_gap_eV": 0.43, "stable_charges": [0, -1], "transition_levels": [{"charges": "0/-1", "above_valence_band_eV": 0.0, "below_conduction_band_eV": 0.43, "kind": "shallow acceptor"}], "formation_energy_with_fermi_level_at_valence_band_top_eV": {"0": -0.01, "-1": -0.01}, "formation_energy_with_fermi_level_in_mid_gap_eV": -0.23, "growth_for_these_energies": {"favours_the_defect": "most", "chemical_potentials_from_elements_at_0_K_eV": {"Sn": -0.59, "Sb": -0.33}, "in_equilibrium_with": ["elemental Te", "solid Sn₃Te₄ from Alexandria"]}}, "structure": {"cell": {"a": 4.284, "c": 30.999}, "sites": [["Sb", "6c", 0, 0, 0.3971], ["Te", "3a", 0, 0, 0], ["Te", "6c", 0, 0, 0.2148]], "relaxed_in": "r²SCAN+rVV10", "starting_structure": "a measured one from the Crystallography Open Database"}, "ground_state": {"method": "r²SCAN+rVV10", "program": "our DFT code", "energy_above_hull_meV_per_atom": 0, "magnetic_order": "none"}, "notes_on_the_results": {"notes": ["Charges from +1 to −1 were calculated, in a supercell of 50 atoms whose images lie 11.3 Å apart. There, at one mean-value k-point, away from Γ, VASP relaxed twelve defect structures with PBEsol, and then, with r²SCAN+rVV10, the best at each charge that the defect held. A relaxation stops, often at its first step in the second functional, once it is predicted to gain under 4 meV more in the first or 8 meV in the second, and that gain is counted. One that runs out of steps may have up to 50 meV left. The size correction (after Kumagai and Oba) uses a static permittivity of 26 to over 200 by axis, from our DFT code's perturbation theory with r²SCAN. That functional gives this crystal a direct gap of only 0.31 eV, so the permittivity is a rough one, from a coarse k-mesh that avoids the points of high symmetry.", "Aligned by the mean electrostatic potential, HSE06's valence-band top lies 0.12 eV below r²SCAN+rVV10's, and its conduction-band bottom 0.04 eV above r²SCAN+rVV10's, whose gap is 0.28 eV with the supercell's settings. These values leave out spin–orbit coupling, which narrows the ground state's gap by 0.20 eV. Unless it is said below, a deep level stays put while those edges move, so its depth changes by that edge's shift.", "With r²SCAN+rVV10, VASP also relaxed the states that are stable or nearly so in a larger supercell, of 95 atoms whose images lie 14.9 Å apart, and corrected them likewise. That changed their energies by +0.02 eV at −1. The results include those changes, while the structures and any other state's energy are the first cell's. Counting from the valence-band top, the first cell alone gave (0/−1) shallow, under 0.01 eV from the valence-band top by a hydrogen-like model.", "The level (0/−1) is shallow: no deeper state of its hole was found by a search that began in PBEsol, and a hydrogen-like model with a calculated band mass of 0.14 free-electron masses binds it by under 0.01 eV.", "At a charge of −1, it has 6 Te at 3.04 to 3.21 Å, where Sb had 6 Te at 3.00 to 3.17 Å.", "When neutral it costs about nothing, so it mixes freely with the host.", "The remaining notes are on the crystal's structure and ground state.", "Learned potentials relaxed some other structures of this formula and put them higher, and DFT didn't calculate them, so one may still be lower."]}, "run_times": {"this_property": ["Our DFT code, r²SCAN single point, 2 runs (5 atoms): 3 s (64 k-points) and 5 s (338 k-points) on 4 vCPUs (AMD EPYC 9R45).", "Our DFT code, r²SCAN single point with band energies (5 atoms, 169 k-points, bands at 88 k-points): 3 s on 16 vCPUs (Intel Xeon).", "Our DFT code, r²SCAN single point with band energies, 4 runs (5 atoms): from 3 s (121 k-points, bands at 4 k-points) to 5 s (169 k-points, bands at 23 k-points) on 4 vCPUs, summing to 16 s.", "Our DFT code, HSE06 single point with band energies (5 atoms, 100 k-points, bands at 8 k-points): 64 s on 16 vCPUs (AMD EPYC).", "Our DFT code, r²SCAN DFPT permittivity and Born charges with their ground state (5 atoms, 50 k-points): 73 s on 4 vCPUs (AMD EPYC).", "Our DFT code, r²SCAN DFPT Γ-point phonons with their ground state (5 atoms, 50 k-points): 2.5 min on 4 vCPUs (AMD EPYC).", "pydefect, finite-size charge corrections, 12 runs: 2 to 3 s each on 4 vCPUs, summing to 30 s.", "Its runs, timed or not, include those on the perfect crystal, and any on an element, but not those behind its hull of competing phases."]}}